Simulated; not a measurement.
{"formula": "C8H12O5", "space_group": "P-1", "property": "effective masses", "method": {"name": "r²SCAN+rVV10 without spin–orbit coupling or phonons, as the bare bands' conductivity masses, averaged over each edge's carriers at 300 K", "program": "The DFT code and BoltzTraP2 26.3.1"}, "notes": ["A carrier's mass is the harmonic mean over directions.", "The distance to the next band is the least at one k-point, among the states within 0.1 eV of the edge.", "Values are capped at 50 mₑ. A heavier mass is only rough, and the interpolation's noise can make it far too light.", "Coordinates of k are in the reciprocal axes of the conventional cell.", "The remaining notes are on the crystal's structure and ground state.", "In a crystal of molecules, the gap in r²SCAN+rVV10 was typically 35 to 45% narrower than by G₀W₀ in our tests."], "structure": {"cell": {"a": 5.763, "b": 5.849, "c": 14.39, "alpha": 91.41, "beta": 98.76, "gamma": 118.45}, "sites": [["C", "2i", 0.0158, 0.0394, 0.1603], ["C", "2i", 0.0904, 0.8555, 0.1616], ["C", "2i", 0.1522, 0.2813, 0.229], ["C", "2i", 0.2047, 0.9791, 0.9126], ["C", "2i", 0.2056, 0.437, 0.6257], ["C", "2i", 0.3395, 0.1078, 0.5741], ["C", "2i", 0.4033, 0.4902, 0.1985], ["C", "2i", 0.4154, 0.3485, 0.6393], ["H", "2i", 0.0147, 0.3171, 0.8896], ["H", "2i", 0.0145, 0.3569, 0.2364], ["H", "2i", 0.0188, 0.2843, 0.6424], ["H", "2i", 0.1704, 0.4711, 0.552], ["H", "2i", 0.1518, 0.9492, 0.588], ["H", "2i", 0.2541, 0.8722, 0.2149], ["H", "2i", 0.2701, 0.6182, 0.6699], ["H", "2i", 0.312, 0.1461, 0.5007], ["H", "2i", 0.351, 0.5544, 0.1318], ["H", "2i", 0.4763, 0.1862, 0.018], ["H", "2i", 0.4654, 0.592, 0.812], ["H", "2i", 0.496, 0.0521, 0.588], ["O", "2i", 0.233, 0.2182, 0.3195], ["O", "2i", 0.2697, 0.8058, 0.9147], ["O", "2i", 0.3242, 0.1897, 0.9741], ["O", "2i", 0.3355, 0.4585, 0.3829], ["O", "2i", 0.4641, 0.2869, 0.7332]], "relaxed_in": "r²SCAN+rVV10", "starting_structure": "a measured one from the Crystallography Open Database"}, "values": {"electron_mass_mₑ": 7.7, "electron_masses_by_direction_mₑ": {"at 20° from a": 3.3, "at 10° from [110]": 12, "normal to the ab plane": "over 50"}, "electron_density_of_states_mass_mₑ": 9.1, "effective_density_of_conduction_states_at_300_K_per_cm3": 6.8e+20, "conduction_bottom_at": "near k = (0.4, −0.11, 0.07)", "distance_to_the_next_conduction_band_eV": 0.11, "hole_mass_mₑ": 11, "hole_masses_by_direction_mₑ": {"at 2° from [110]": 4.2, "at 5° from [1−10]": 40, "at 5° from the normal to the ab plane": "over 50"}, "hole_density_of_states_mass_mₑ": 11, "effective_density_of_valence_states_at_300_K_per_cm3": 9.4e+20, "valence_top_at": "zone-boundary point k = (0.5, 0, 0)", "distance_to_the_next_valence_band_eV": 0.0}, "ground_state": {"method": "r²SCAN+rVV10", "program": "dft", "energy_above_hull_meV_per_atom": 312, "magnetic_order": "none"}, "notes_on_the_results": {"notes": ["Electrons, whose edge lies at a point near k = (0.4, −0.11, 0.07): 3.34 mₑ at 20° from a, 11.5 at 10° from [110] and 940 normal to the ab plane, with a harmonic mean of 7.74. Their density-of-states mass, with all bands and valleys, is 9.06 mₑ. At the edge's own wavevector, the next band lies 0.16 eV higher. Among the states within 0.1 eV of the edge, that vertical distance falls to about 0.11 eV.", "Holes, whose edge lies at the zone-boundary point k = (0.5, 0, 0): 4.15 mₑ at 2° from [110], 39.9 at 5° from [1−10] and 76 at 5° from the normal to the ab plane, with a harmonic mean of 10.8. Their density-of-states mass, with all bands and valleys, is 11.2 mₑ. At the edge's own wavevector, the next band lies 0.06 eV lower. Among the states within 0.1 eV of the edge, that vertical distance falls to zero.", "The remaining notes are on the crystal's structure and ground state.", "Its volume ends 6% smaller than in the measured structure from which it began. The calculation leaves out thermal and zero-point expansion."], "on_the_method": {"known_error": "We have no test on crystals of molecules or on bands as narrow as its electrons' and holes', whose masses depend strongly on the functional, and whose real carriers often hop as small polarons."}}, "run_times": {"this_property": ["r²SCAN+rVV10 single point with band energies, 5 runs (50 atoms, 24 k-points): from 10 s (bands at 1 k-point) to 53 s (bands at 320 k-points) on 16 vCPUs (AMD EPYC), summing to 2.2 min.", "BoltzTraP2, band interpolation and Boltzmann transport (50 atoms, 5 bands, 326 irreducible k-points): 3 s on 4 vCPUs (AMD EPYC).", "Together these used 35 vCPU-minutes."]}}